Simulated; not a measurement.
{"formula": "LaFe4Zn8", "space_group": "I4/mmm", "property": "Bader charges", "method": {"name": "r²SCAN, with Bader's analysis of the density", "program": "our DFT code", "known_error": "In our tests on over 100 crystals, our DFT code's and VASP's mean charges of an element differed by 0.01 e in the median, and by about 0.3 e at most, in perchlorates, where our DFT code's match a calculation with all the electrons."}, "notes": ["Sites are numbered by element in the order of the structure's list, and are given only where an element's atoms differ by 0.05 e or more.", "A Bader charge is not an oxidation state: in a salt it's usually smaller, and in an alloy it also counts how the atoms share the space.", "Our own script averages the atoms' charges, and gives any maximum of the density on a bond between two like atoms of a non-metal or metalloid to those atoms.", "Electrons between the atoms, as in an electride, count as an atom's unless the density has a maximum there.", "The remaining notes are on the crystal's structure and ground state.", "r²SCAN puts the magnetic metals Cr, Fe and Co too low in energy beside many of their compounds, so one that has been made can seem unstable, most of all where that element is among its competing phases.", "r²SCAN can give a metal moments that are too large, or that the real one lacks, and can choose the wrong order."], "caution": "The crystal's structure or ground state is in some doubt; see the notes after the results.", "values": {"mean_charges_e": {"La": 1.42, "Fe": -0.05, "Zn": -0.15}, "charges_of_unlike_sites_e": {"Zn1": -0.08, "Zn2": -0.22}, "mean_basin_volumes_Å3": {"La": 21.2, "Fe": 13.8, "Zn": 15.1}}, "structure": {"cell": {"a": 8.9, "c": 4.977}, "sites": [["La", "2a", 0, 0, 0], ["Fe", "8f", 0.25, 0.25, 0.25], ["Zn", "8i", 0.3473, 0, 0], ["Zn", "8j", 0.263, 0.5, 0]], "relaxed_in": "r²SCAN", "starting_structure": "a guess, made by putting other elements into a known structure and scaling its cell"}, "ground_state": {"method": "r²SCAN", "program": "our DFT code", "energy_above_hull_meV_per_atom": 141, "magnetic_order": "antiferromagnetic"}, "notes_on_the_results": {"notes": ["The remaining notes are on the crystal's structure and ground state.", "In its magnetic order, a distortion shifts atoms by up to 0.01 Å, which is averaged out in the structure that is given."]}, "run_times": {"this_property": ["Our DFT code, r²SCAN single point with Bader charges (26 atoms, 224 k-points, spin-polarised): 94 s on 16 vCPUs (AMD EPYC)."]}}